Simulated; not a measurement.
{"defect": "Ga in place of Si", "place": "5.7 Å into the amorphous SiO₂ from interface 1, amorphous InGaZnO₄ under amorphous SiO₂", "stack": "amorphous SiO₂ on amorphous InGaZnO₄ (model 2)", "series": ["Ga on the Si site of amorphous SiO₂ in a stack of amorphous SiO₂ on amorphous InGaZnO₄ (model 2), by its depth at interface 1, amorphous InGaZnO₄ under amorphous SiO₂"], "model": "The clean cell has 245 atoms and is 11.0 × 11.0 Å in the plane. It repeats 14 Å of amorphous InGaZnO₄ and 13 Å of amorphous SiO₂, with no vacuum. The periodic stack has 14 Å of amorphous InGaZnO₄ and 13 Å of amorphous SiO₂, with two abrupt interfaces and no hydrogen. Both glasses were melted and quenched together, with walls to keep their cations from mixing, on the learned potential NEP89, and then annealed on the learned potential PET-MAD, while a restraint kept the layers from polarising along the normal. This one was chosen from 8 that r²SCAN relaxed, by their energies, gaps, built-in fields and odd coordinations. r²SCAN aged it by keeping whichever of 280 local disturbances lowered it, and relaxed its atoms and its period at a fixed area. It is one model of many possible local structures.", "method": "Plane-wave PAW DFT in our DFT code, with waves that fade out about a cutoff of 510 eV and end at 561, the one k-point (¼, ¼, ¼) and 0.01 eV of Gaussian smearing. The meta-GGA r²SCAN and the screened hybrid HSE06 each relaxed all the atoms, at a fixed lattice. The learned potential PET-MAD, which knows no charge, relaxed 48 starts near this site and proposed 10 forms. Rough neutral single points, and then the relaxed states' orbitals, suggested which charges could be stable with the Fermi level between about -1.2 and 4.2 eV on HSE06's scale below. No charge past ±4 was tried, nor past ±2 in a cell that differs from the clean one only by an O atom or an added H. r²SCAN relaxed the likeliest forms, and some that were built by rule, with the charge +1, 0 or −1. In each charge that it held, it also relaxed any new form among the lowest two that another learned potential found from those forms and 32 or more distortions. That search had two rounds, whose starts and forms are counted together, repeats included. The second had more and other distortions, and handed up to twice as many forms to r²SCAN. HSE06 relaxed the lowest of them and further starts, with the charge +1, 0 or −1. Each charge's lowest state was then solved again, in every functional, with a free spin and a search for lower electronic states. A charge counts only if it stays at the defect. Its periodic images are removed by this study's own solution of Komsa and Pasquarello's model, with a Gaussian charge and a fitted dipole between layers of calculated permittivity, lined up at the far atoms. As a check, HSE06 relaxed each state again in a cell of twice the area, without that search. A layer's band edges are calculated apart, in the same functional on a k-mesh, and lined up by the potential at its inner atoms. They are the bulk material's, and lack a thin layer's confinement, though a monolayer's are those of the lone sheet. A crystal's have r²SCAN's shift from spin–orbit coupling, which nothing else has, and a glass's lie in the tails of its bands. No energy has vibrations or temperature.", "known_errors": "Against 10 measured levels of dangling bonds at Si and SiC under SiO₂, HSE06 was 0.58 eV off on average (28% of the gap). That failed our check, as it did no better between like cases than predicting no change. On Si its +1/0 levels were on average 0.31 eV too low (28%), and its 0/−1 levels 0.13 eV too high (12%). On SiC those of a C adatom over a second-layer C, which may not be the measured centre, were 2.01 eV too high (62%). Against 46 measured levels of main-group defects in bulk crystals, placed in the middle of such stacks' channels, HSE06 gave a value for 43, and was 0.13 eV off on average (7% of the gap). That missed our marks, but beat predicting no change between like cases. Against 24 measured levels of transition metals placed likewise, HSE06 was 0.18 eV off on average (13% of the gap). That passed our check. Against 9 measured levels in insulators, which are less surely assigned, HSE06 gave a value for 7, and was 0.54 eV off on average (8% of the insulator's calculated gap), mostly too low. That missed our marks, but beat predicting no change between like cases. Against 36 measured valence offsets at insulators, HSE06 was 0.73 eV off on average (36% of their size), mostly too low. That missed our marks, but beat predicting no change between like cases. HSE06's isotropic hyperfine couplings were a median of 22% from 9 measured ones. That missed our marks, but beat predicting no change between like cases. This stack's HSE06 barrier for holes from amorphous InGaZnO₄ into amorphous SiO₂, as a mean over its interfaces, is 0.48 eV (30%) under one laboratory's measurement. A 4×4 k-mesh moved r²SCAN's formation energies of seven defects by up to 0.03 eV (about 1%) in a stack on Si that is 12 Å wide, and a Si vacancy's by 0.18 eV (about 5%) in one of 11 Å. The search for forms had one round unless the method says two, and it can miss a lower one, above all in a glass. After one round, a harder search put some charge over 0.1 eV lower in r²SCAN in 18 of 70 random defects, by 0.55 eV on average (19% of those formation energies) and up to 1.3. After two, a third round did so in 8 of 50 others, by 0.47 eV on average (23% of those formation energies) and up to 1.0. A state with fewer than two unpaired electrons had our DFT code's light search for lower electronic states, and its standard one lowered none of 180 such states. In 139 defects, VASP's r²SCAN levels on the same structures differed by 0.02 eV on average (0.8% of the first layer's HSE06 gap).", "notes": ["The defect may have further levels in its own layer's wider gap, since a charge whose orbital lies in the bands of amorphous InGaZnO₄ can't be kept on it here."], "conventions": "Edges, levels and orbitals count from each functional's own valence edge of amorphous InGaZnO₄, where that layer comes nearest to the defect. A formation energy has the Fermi level there, and exchanges atoms with α-Ga and Si. A solid element has its r²SCAN structure, a dense k-mesh, and no spin unless it's Cr, Mn, Fe, Co or Ni. A hybrid's energy for a metal is a doubtful zero, as the program often warned there of an unstable state, and its search lowered Co and Ni by 0.1 to 0.3 eV an atom. Atoms keep their numbers in the clean stack. The near atoms' places count from the defect's centre, with z across the layers. Each is at its periodic image nearest that, so a bond may cross the cell's edge. An IAO charge is an atom's charge in our DFT code's intrinsic atomic orbitals. A distortion includes any shift of whole layers against each other, which so small a cell can exaggerate.", "the_site_in_the_clean_stack_in_HSE06": {"atoms": [{"atom": "Si152", "bonds_angstrom": ["O 1.609", "O 1.626", "O 1.627", "O 1.629"], "bond_angles_degrees": [102.5, 107.1, 109.1, 111.8, 111.9, 114.5], "iao_charge": 1.85}]}, "band_edges_eV": {"HSE06": {"amorphous InGaZnO₄": {"valence": 0.0, "conduction": 2.62}, "amorphous SiO₂": {"valence": -1.16, "conduction": 6.31}}, "HISS": {"amorphous InGaZnO₄": {"valence": 0.0, "conduction": 3.55}, "amorphous SiO₂": {"valence": -1.31, "conduction": 7.23}}, "TASK": {"amorphous InGaZnO₄": {"valence": 0.0, "conduction": 2.47}, "amorphous SiO₂": {"valence": -1.37, "conduction": 7.13}}, "r²SCAN": {"amorphous InGaZnO₄": {"valence": 0.0, "conduction": 1.51}, "amorphous SiO₂": {"valence": -1.13, "conduction": 5.23}}}, "lowest held charges as the Fermi level rises through the gap of amorphous InGaZnO₄": {"HSE06": ["0", "−1"], "HISS": ["0", "−1"], "TASK": ["−1"], "r²SCAN": ["−1"]}, "charge_transition_levels": [{"charges": "0/−1", "eV": {"HSE06": 0.31, "HISS": 0.72, "TASK": -0.45}, "against amorphous InGaZnO₄": {"in the gap": ["HSE06", "HISS"], "under the valence edge": ["TASK"]}, "in_HSE06": {"both_charges_can_be_the_lowest": true, "mass_weighted_distortion_angstrom_root_u": 3.2, "from the edges of amorphous InGaZnO₄, eV": {"over_valence": 0.31, "under_conduction": 2.31}, "from the edges of amorphous SiO₂, eV": {"over_valence": 1.47, "under_conduction": 6.0}, "at the fixed atoms of charge 0": {"vertical_level_eV": 2.05, "relaxation_energy_eV": 1.73}, "eV in a cell of twice the area": 0.33}}], "charge_states": [{"charge": "0", "formation_energy_eV": {"HSE06": 5.91, "HISS": 6.21}, "in_HSE06": {"net_spin_moment_mu_B": 1, "atoms": [{"atom": "Ga246", "bonds_angstrom": {"O213": 1.786, "O220": 1.786, "O95": 1.798, "O130": 1.978}, "bond_angles_degrees": [89.1, 104.0, 105.2, 114.6, 117.7, 119.9], "iao_charge": 1.26}, {"atom": "O130", "bonds_angstrom": {"Si170": 1.667, "Ga246": 1.978}, "bond_angles_degrees": [135.7], "iao_charge": -0.49, "iao_charge_in_the_clean_stack": -0.93}], "new_bonds_angstrom": {"O95–Ga246": 1.8, "O130–Ga246": 1.98, "O213–Ga246": 1.79, "O220–Ga246": 1.79}, "largest_move_of_a_host_atom_angstrom": {"within 5 Å": 0.35, "beyond": 0.11}, "hirshfeld_spins": {"O130": 0.72, "O194": 0.14}, "hyperfine_couplings_MHz": [{"atom": "O130", "isotope": "O-17", "isotropic": -45.0, "principal_values": [-289.3, 76.3, 78.1]}, {"atom": "O194", "isotope": "O-17", "isotropic": -19.1, "principal_values": [-75.9, 9.3, 9.4]}, {"atom": "Ga246", "isotope": "Ga-69", "isotropic": -59.4, "principal_values": [-61.5, -59.7, -57.1]}, {"atom": "Si170", "isotope": "Si-29", "isotropic": 35.1, "principal_values": [33.3, 35.2, 36.6]}], "localised_orbitals": [{"eV": 0.9, "spin": "down", "filling": 0.0, "share_on_the_near_atoms": 0.96, "largest_shares": {"O130": 0.7, "O194": 0.14}}], "included_correction_for_periodic_images_eV": 0.0, "near_atoms_angstrom": {"Ga246": [0.0, 0.0, 0.0], "O213": [-1.09, 1.21, 0.74], "O220": [0.41, -1.45, 0.96], "O95": [-0.03, -0.26, -1.78], "O130": [1.51, 1.25, 0.28], "Si164": [-1.27, -0.57, -2.73], "Si171": [1.6, -2.5, 0.96], "Si167": [-1.46, 2.74, 0.83], "O237": [-2.39, -1.35, -1.82], "Si170": [2.9, 1.64, -0.56], "O118": [2.74, 1.22, -2.08], "O203": [-0.87, 3.51, -0.53], "O116": [1.75, -3.2, -0.49], "O235": [3.01, -1.74, 1.31], "O194": [3.77, 0.63, 0.33], "O210": [-1.93, 0.79, -3.28], "O216": [-1.12, -1.31, 3.65]}}, "change of HSE06's formation energy in a cell of twice the area, eV": -0.03, "higher_forms_without_the_electronic_search": {"HSE06": [{"eV_higher": 0.14, "net_spin_moment_mu_B": 1, "new_bonds_angstrom": {"O95–Ga246": 2.08, "O130–Ga246": 1.77, "O213–Ga246": 1.77, "O220–Ga246": 1.78}}]}}, {"charge": "−1", "formation_energy_eV": {"HSE06": 6.22, "HISS": 6.93, "r²SCAN": 5.37}, "in_HSE06": {"net_spin_moment_mu_B": 0, "atoms": [{"atom": "Ga246", "bonds_angstrom": {"O130": 1.808, "O213": 1.815, "O220": 1.826, "O95": 1.836}, "bond_angles_degrees": [98.3, 106.7, 107.0, 113.0, 114.0, 117.5], "iao_charge": 1.23}], "new_bonds_angstrom": {"O95–Ga246": 1.84, "O130–Ga246": 1.81, "O213–Ga246": 1.81, "O220–Ga246": 1.83}, "largest_move_of_a_host_atom_angstrom": {"within 5 Å": 0.27, "beyond": 0.16}, "included_correction_for_periodic_images_eV": 0.16, "near_atoms_angstrom": {"Ga246": [0.08, 0.16, 0.0], "O220": [0.36, -1.4, 0.91], "O95": [-0.05, -0.27, -1.78], "O213": [-1.24, 1.18, 0.72], "O130": [1.44, 1.35, 0.15], "Si171": [1.58, -2.4, 0.94], "Si164": [-1.28, -0.57, -2.72], "Si167": [-1.49, 2.73, 0.82], "Si170": [2.84, 1.62, -0.5], "O237": [-2.44, -1.34, -1.88], "O235": [2.97, -1.6, 1.28], "O116": [1.77, -3.17, -0.47], "O203": [-0.87, 3.53, -0.5], "O118": [2.82, 1.22, -2.09], "O210": [-1.93, 0.79, -3.3], "O194": [3.96, 0.71, 0.22], "O216": [-1.13, -1.34, 3.67]}}, "change of HSE06's formation energy in a cell of twice the area, eV": -0.01}], "to_add_to_HSE06's_formation_energies_eV": {"with Si from amorphous SiO₂ that is in equilibrium with the element O": -8.58}, "charges_tried_and_not_held": {"HSE06": {"+1": "a hole lay in the stack's own filled states, wholly or in part"}, "r²SCAN": {"+1": "a hole lay in the stack's own filled states, wholly or in part", "0": "a hole lay in the stack's own filled states, wholly or in part"}}, "agreement_of_the_functionals": {"formation_energies_of_one_sign": "2 of 2"}, "run_times": ["r²SCAN relaxation in our DFT code, 9 runs (245 atoms): 64 to 999 s each on 16 vCPUs (AMD EPYC, Intel Xeon, Intel Xeon 6975P-C).", "search of the defect's forms with the learned potential PET-MAD, 2 runs (245 atoms): 154 to 311 s each on 16 vCPUs (Intel Xeon).", "r²SCAN single point with a search for lower states in our DFT code, 2 runs (245 atoms): 119 to 159 s each on 16 vCPUs (AMD EPYC).", "r²SCAN rough single points on the proposed forms in our DFT code, 2 runs (245 atoms): 98 to 423 s each on 16 vCPUs (Intel Xeon).", "relaxations with a learned potential, and not DFT, 2 runs (245 atoms): 10 to 14 s each on one shared H100.", "HSE06 relaxation in our DFT code, 3 runs (245 atoms): 499 to 1,987 s each on 16 vCPUs (AMD EPYC, AMD EPYC 9755).", "HSE06 single point with a search for lower states in our DFT code (245 atoms): 36 s on one H200.", "HSE06 relaxation in our DFT code, 2 runs (245 atoms): 2,792 to 3,370 s each on 32 vCPUs (AMD EPYC, AMD EPYC 9755).", "HSE06 single point with a search for lower states in our DFT code, 2 runs (245 atoms): 736 to 950 s each on 32 vCPUs (AMD EPYC).", "HISS single point with a search for lower states in our DFT code, 2 runs (245 atoms): 69 to 78 s each on one H100.", "HISS single point with a search for lower states in our DFT code (245 atoms): 61 s on one H200.", "TASK single point with a search for lower states in our DFT code, 2 runs (245 atoms): 13 to 24 s each on one H100.", "TASK single point with a search for lower states in our DFT code (245 atoms): 170 s on 16 vCPUs (AMD EPYC).", "HSE06 single point with a search for lower states in our DFT code (245 atoms): 42 s on one H100.", "HSE06 relaxation in our DFT code (490 atoms): 28 s on one H200.", "HSE06 relaxation in our DFT code, 2 runs (490 atoms): 45 to 98 s each on one H100."]}